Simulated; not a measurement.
{"formula": "RuO2F", "space_group": "Pnna", "property": "relaxed structure and formation energy", "method": {"name": "r²SCAN", "program": "dft", "known_error": "On oxides and halides in our tests, it missed measured formation enthalpies by 0.07 eV per atom and volumes by 1% on average. Its competing phases and elements may have used any of our builds. Put on one zero, their energies agreed within 0.13 meV per atom in nine of ten, but about one magnetic run in fifty ended in another state."}, "notes": ["A learned potential took the relaxation's first steps, and DFT finished it. No distortion of lower symmetry was looked for, except any that an order of spins or orbitals brings, so the crystal may be unstable against one.", "The hull is built from a list of measured and predicted phases of these elements, in the same method. Most of those were relaxed by a learned potential and then loosely by DFT, which in a few left the potential's cell as it was.", "In our tests the cohesive energies of 22 transition metals missed by 0.4 eV per atom on average, and a compound carries its elements' errors in proportion.", "The formation energy is relative to hcp Ru, O₂ molecules and F₂ molecules.", "Our list of phases has no other structure of this formula, so none was compared.", "The calculation leaves out spin–orbit coupling, which is strong on Ru, and can change or remove the moments, and with them the order and any gap.", "r²SCAN can choose the wrong magnetic order, or give one to a crystal that really has none."], "caution": "Some of these results are doubtful; see the notes after them.", "values": {"formation_energy_eV_per_atom": -1.244, "energy_above_hull_meV_per_atom": 67, "cohesive_energy_eV_per_atom": 4.46, "band_gap_eV": 1.06, "gap_is_direct": false, "least_direct_gap_eV": 1.19, "density_g_per_cm3": 4.74, "volume_Å3_per_atom": 13.33, "magnetic_order": "antiferromagnetic", "kind_of_order_is_decided_in_this_method": true, "net_moment_μB_per_formula_unit": 0.0, "dimensions_of_bonding": 3, "is_polar": false, "nearest_neighbours_Å": {"Ru–O": 1.85, "Ru–F": 2.04}, "neighbours": {"Ru": "4 O (2 at 1.85 and 2 at 1.92 Å) and 2 F at 2.04 Å [RuO₄F₂ octahedron, angles 78 to 99°]", "O": "2 Ru at 1.85 and 1.92 Å (102° apart)", "F": "2 Ru at 2.04 Å (139° apart)"}, "shortest_distances_of_other_pairs_Å": {"Ru–Ru": 2.93}, "lowest_mixture_of_other_formulas": [{"formula": "Ru2O5", "space_group": "C2/c", "share_of_atoms": 0.583, "formation_energy_eV_per_atom": -1.031, "structure_is_from": "Alexandria"}, {"formula": "RuOF3", "space_group": "P2_12_12_1", "share_of_atoms": 0.417, "formation_energy_eV_per_atom": -1.704, "structure_is_by_analogy": true}], "energy_above_that_mixture_meV_per_atom": 67}, "structure": {"cell": {"a": 5.279, "b": 4.712, "c": 8.574}, "sites": [["Ru", "4c", 0.25, 0, 0.0744], ["O", "8e", 0.0616, 0.2088, 0.9339], ["F", "4d", 0.1146, 0.25, 0.25]], "relaxed_in": "r²SCAN", "before_relaxation": {"source": "a calculated one from the Alexandria database", "space_group": "Pnna", "cell": {"a": 5.379, "b": 4.78, "c": 8.832}, "sites": [["Ru", "4c", 0.25, 0, 0.0761], ["O", "8e", 0.0581, 0.2052, 0.9403], ["F", "4d", 0.1181, 0.25, 0.25]]}}, "notes_on_the_results": {"notes": ["Through its 4 O and 2 F, Ru shares edges with 2 Ru, and corners with 2 Ru (Ru–F–Ru 139°).", "The band gap is indirect, from Γ to the zone-boundary point k = (0.5, 0, 0.5). The least direct gap lies at a point near k = (0, 0.19, 0). Here k is in the reciprocal axes of the conventional cell.", "Without a U, the gap in r²SCAN of a compound with moments on an open d shell can be several times too narrow."]}, "run_times": {"relaxation_and_ground_state": ["The learned potential PET-MAD, first guess at the structure, which DFT may not use (16 atoms): 18 s on 4 vCPUs (AMD EPYC).", "r²SCAN single point, 10 runs (16 atoms): from 9 s (120 k-points, light settings) to 26 s (120 k-points, spin-polarised, light settings) on 4 vCPUs (AMD EPYC), summing to 2.9 min.", "r²SCAN single point, 23 runs (spin-polarised): from 9 s (16 atoms, 144 k-points, light settings) to 23 s (32 atoms, 72 k-points, light settings) on 16 vCPUs (AMD EPYC), summing to 5.7 min.", "r²SCAN relaxation, 10 runs (spin-polarised): from 19 s (16 atoms, 96 k-points, 8 steps) to 47 s (32 atoms, 48 k-points, 10 steps) on 16 vCPUs (AMD EPYC), summing to 5.5 min.", "r²SCAN single point with band energies, 2 runs (16 atoms, 180 k-points, spin-polarised): 18 s (bands at 29 k-points) and 28 s (bands at 87 k-points) on 16 vCPUs (AMD EPYC).", "Together these used 3.4 vCPU-hours."]}}